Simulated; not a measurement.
{"formula": "Na2Zn(OH)4", "space_group": "P2_1/c", "property": "electric field gradients and quadrupole couplings", "method": {"name": "r²SCAN", "program": "dft", "known_error": "In our tests on 74 crystals, 83 quadrupole couplings of various elements lay typically 10% from the measured ones, and within 25% four times in five, though small ones can be far off."}, "notes": ["The gradients are for atoms at rest. Vzz is the tensor's principal value of largest size. A coupling is the size of eQVzz/h, for the isotope's tabulated quadrupole moment Q (Stone, IAEA, INDC(NDS)-0833, 2021). A site's number counts its element's sites in the structure's order.", "Our tests had no ²H. Where water or a CH₃, NH₃ or NH₄ group turns, a measured coupling is an average, and can be far smaller.", "The remaining notes are on the crystal's structure and ground state.", "The gap in r²SCAN is typically 20 to 30% too narrow, by our tests."], "caution": "Some of these results are doubtful; see the notes after them.", "structure": {"cell": {"a": 7.775, "b": 6.411, "c": 10.917, "beta": 129.75}, "sites": [["Na", "4e", 0.0084, 0.0607, 0.2825], ["Na", "4e", 0.4852, 0.75, 0.9932], ["Zn", "4e", 0.1845, 0.246, 0.6319], ["O", "4e", 0.1291, 0.7338, 0.9456], ["O", "4e", 0.182, 0.174, 0.9603], ["O", "4e", 0.3283, 0.0228, 0.2895], ["O", "4e", 0.3259, -0.0076, 0.7593], ["H", "4e", 0.2092, 0.6724, 0.0503], ["H", "4e", 0.1827, 0.0233, 0.973], ["H", "4e", 0.2673, 0.602, 0.7253], ["H", "4e", 0.4526, 0.5283, 0.2628]], "relaxed_in": "r²SCAN", "starting_structure": "a measured one from the Crystallography Open Database"}, "values": {"sites": {"Na1": {"Vzz_1e21_V_per_m2": -0.37, "asymmetry": 0.54, "Vzz_axis": "at 75° to the line to its nearest atom, an H", "isotope": "23Na", "quadrupole_coupling_size_MHz": 0.932, "highest_NQR_line_MHz": 0.488}, "Na2": {"Vzz_1e21_V_per_m2": -0.84, "asymmetry": 0.81, "Vzz_axis": "towards a neighbouring O", "isotope": "23Na", "quadrupole_coupling_size_MHz": 2.11, "highest_NQR_line_MHz": 1.16}, "Zn": {"Vzz_1e21_V_per_m2": -3.74, "asymmetry": 0.09, "isotope": "67Zn", "quadrupole_coupling_size_MHz": 11.0, "highest_NQR_line_MHz": 3.3}, "O1": {"Vzz_1e21_V_per_m2": 11.5, "asymmetry": 0.5, "isotope": "17O", "quadrupole_coupling_size_MHz": 7.12, "highest_NQR_line_MHz": 2.04}, "O2": {"Vzz_1e21_V_per_m2": 10.6, "asymmetry": 0.74, "isotope": "17O", "quadrupole_coupling_size_MHz": 6.53, "highest_NQR_line_MHz": 1.8}, "O3": {"Vzz_1e21_V_per_m2": 12.5, "asymmetry": 0.43, "isotope": "17O", "quadrupole_coupling_size_MHz": 7.75, "highest_NQR_line_MHz": 2.25}, "O4": {"Vzz_1e21_V_per_m2": 10.7, "asymmetry": 0.57, "isotope": "17O", "quadrupole_coupling_size_MHz": 6.63, "highest_NQR_line_MHz": 1.88}, "H1": {"Vzz_1e21_V_per_m2": 4.09, "asymmetry": 0.03, "isotope": "2H", "quadrupole_coupling_size_MHz": 0.283, "highest_NQR_line_MHz": 0.214}, "H2": {"Vzz_1e21_V_per_m2": 3.65, "asymmetry": 0.09, "isotope": "2H", "quadrupole_coupling_size_MHz": 0.252, "highest_NQR_line_MHz": 0.195}, "H3": {"Vzz_1e21_V_per_m2": 4.39, "asymmetry": 0.04, "isotope": "2H", "quadrupole_coupling_size_MHz": 0.304, "highest_NQR_line_MHz": 0.231}, "H4": {"Vzz_1e21_V_per_m2": 4.04, "asymmetry": 0.03, "isotope": "2H", "quadrupole_coupling_size_MHz": 0.279, "highest_NQR_line_MHz": 0.211}}}, "ground_state": {"method": "r²SCAN", "program": "dft", "energy_above_hull_meV_per_atom": 0, "magnetic_order": "none"}, "notes_on_the_results": {"notes": ["Where the asymmetry is near 1, Vzz's sign and axis say little.", "The remaining notes are on the crystal's structure and ground state.", "Its volume ends 5% smaller than in the measured structure from which it began, which is beyond the usual error."]}, "run_times": {"this_property": ["r²SCAN single point with electric field gradients (44 atoms, 90 k-points): 15 s on 16 vCPUs (AMD EPYC)."]}}